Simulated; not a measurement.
{"series": "Responses to fields and strains: Fluorite oxides with 2 Gd on cation sites and 1 anion vacancy, in a cell of 32 formula units, as a (111) film at +1% strain", "what_changes": "the host", "about": "These values are gathered from the members' own records, and the series may have further members that aren't given here. A pair of members is compared in the methods that have both. The methods disagree on it if two put it in opposite orders, each by more than any stated margin, and it's otherwise too close to tell if one is within that margin. Signs are counted likewise. A percentage is null where the mean size is within the margin. Agreement between methods doesn't show that they're right.", "quantities": [{"quantity": "the polar phase's static permittivity normal to the film", "methods_and_checks": ["DFT, for one domain at 0 K, from structures that the learned potential PET-MAD proposed. Each functional has its own relaxations. Against measurements, the static permittivity of stress-free cells in r²SCAN+rVV10 had errors of −31 to +145% (8 values) in HfO2 and its alloys and −11 to +27% (6 values) in ZrO2 and its alloys."], "members": [{"member": "Hf0.5Zr0.5O2", "r²SCAN+rVV10": 23.4, "r²SCAN": 24.2, "PBEsol": 24.8, "LDA": 23.5}, {"member": "HfO2", "r²SCAN+rVV10": 21.4, "r²SCAN": 22.2, "PBEsol": 22.8, "LDA": 21.7}, {"member": "ZrO2", "r²SCAN+rVV10": 27.3, "r²SCAN": 27.8, "PBEsol": 28.3, "LDA": 29.1}], "agreement": {"margin": 0.3, "all methods": {"on_each_member's_sign": {"agree": 3, "disagree": 0}, "on_each_pair's_order": {"agree": 3, "disagree": 0}}, "r²SCAN against r²SCAN+rVV10": {"on_each_member's_sign": {"agree": 3, "disagree": 0}, "on_each_pair's_order": {"agree": 3, "disagree": 0}, "mean_difference": 0.7, "mean_absolute_difference_as_percent_of_the_mean_size": 2.9, "mean_absolute_difference_in_changes_between_members_as_percent_of_their_mean_size": 5.1}, "PBEsol against r²SCAN+rVV10": {"on_each_member's_sign": {"agree": 3, "disagree": 0}, "on_each_pair's_order": {"agree": 3, "disagree": 0}, "mean_difference": 1.27, "mean_absolute_difference_as_percent_of_the_mean_size": 5.3, "mean_absolute_difference_in_changes_between_members_as_percent_of_their_mean_size": 6.8}, "LDA against r²SCAN+rVV10": {"on_each_member's_sign": {"agree": 3, "disagree": 0}, "on_each_pair's_order": {"agree": 3, "disagree": 0}, "mean_difference": 0.733, "mean_absolute_difference_as_percent_of_the_mean_size": 3.1, "mean_absolute_difference_in_changes_between_members_as_percent_of_their_mean_size": 28.8}}}, {"quantity": "the polar phase's e33, in C/m²", "methods_and_checks": ["DFT, for one domain at 0 K, from structures that the learned potential PET-MAD proposed. Each functional has its own relaxations. Signs are for an axis along the polarisation, as counted from the fluorite structure. This quantity wasn't checked against measurements in HfO2 or ZrO2."], "members": [{"member": "Hf0.5Zr0.5O2", "r²SCAN+rVV10": -1.38, "r²SCAN": -1.25, "PBEsol": -1.25, "LDA": -1.39}, {"member": "HfO2", "r²SCAN+rVV10": -1.34, "r²SCAN": -1.28, "PBEsol": -1.24, "LDA": -1.32}, {"member": "ZrO2", "r²SCAN+rVV10": -0.86, "r²SCAN": -0.74, "PBEsol": -0.79, "LDA": -0.64}], "agreement": {"margin": 0.015, "all methods": {"on_each_member's_sign": {"agree": 3, "disagree": 0}, "on_each_pair's_order": {"agree": 2, "disagree": 1}}, "r²SCAN against r²SCAN+rVV10": {"on_each_member's_sign": {"agree": 3, "disagree": 0}, "on_each_pair's_order": {"agree": 2, "disagree": 1}, "mean_difference": 0.103, "mean_absolute_difference_as_percent_of_the_mean_size": 8.7, "mean_absolute_difference_in_changes_between_members_as_percent_of_their_mean_size": 13.5}, "PBEsol against r²SCAN+rVV10": {"on_each_member's_sign": {"agree": 3, "disagree": 0}, "on_each_pair's_order": {"agree": 2, "disagree": 0, "too_close_to_tell": 1}, "mean_difference": 0.1, "mean_absolute_difference_as_percent_of_the_mean_size": 8.4, "mean_absolute_difference_in_changes_between_members_as_percent_of_their_mean_size": 11.5}, "LDA against r²SCAN+rVV10": {"on_each_member's_sign": {"agree": 3, "disagree": 0}, "on_each_pair's_order": {"agree": 3, "disagree": 0}, "mean_difference": 0.0767, "mean_absolute_difference_as_percent_of_the_mean_size": 7.0, "mean_absolute_difference_in_changes_between_members_as_percent_of_their_mean_size": 44.2}}}, {"quantity": "the polar phase's d33 with its plane clamped, in pm/V", "methods_and_checks": ["DFT, for one domain at 0 K, from structures that the learned potential PET-MAD proposed. Each functional has its own relaxations. Signs are for an axis along the polarisation, as counted from the fluorite structure. This quantity wasn't checked against measurements in HfO2 or ZrO2."], "members": [{"member": "Hf0.5Zr0.5O2", "r²SCAN+rVV10": -1.62, "r²SCAN": -1.69, "PBEsol": -1.25, "LDA": -0.88}, {"member": "HfO2", "r²SCAN+rVV10": -1.46, "r²SCAN": -1.63, "PBEsol": -1.21, "LDA": -0.85}, {"member": "ZrO2", "r²SCAN+rVV10": 0.25, "r²SCAN": 0.06, "PBEsol": 0.45, "LDA": 2.51}], "agreement": {"margin": 0.05, "all methods": {"on_each_member's_sign": {"agree": 3, "disagree": 0}, "on_each_pair's_order": {"agree": 2, "disagree": 0, "too_close_to_tell": 1}}, "r²SCAN against r²SCAN+rVV10": {"on_each_member's_sign": {"agree": 3, "disagree": 0}, "on_each_pair's_order": {"agree": 3, "disagree": 0}, "mean_difference": -0.143, "mean_absolute_difference_as_percent_of_the_mean_size": 12.9, "mean_absolute_difference_in_changes_between_members_as_percent_of_their_mean_size": 6.4}, "PBEsol against r²SCAN+rVV10": {"on_each_member's_sign": {"agree": 3, "disagree": 0}, "on_each_pair's_order": {"agree": 2, "disagree": 0, "too_close_to_tell": 1}, "mean_difference": 0.273, "mean_absolute_difference_as_percent_of_the_mean_size": 24.6, "mean_absolute_difference_in_changes_between_members_as_percent_of_their_mean_size": 9.1}, "LDA against r²SCAN+rVV10": {"on_each_member's_sign": {"agree": 3, "disagree": 0}, "on_each_pair's_order": {"agree": 2, "disagree": 0, "too_close_to_tell": 1}, "mean_difference": 1.2, "mean_absolute_difference_as_percent_of_the_mean_size": 108.4, "mean_absolute_difference_in_changes_between_members_as_percent_of_their_mean_size": 88.2}}}, {"quantity": "the tetragonal phase's static permittivity normal to the film, with its fourfold axis at about 55° to the film's normal", "methods_and_checks": ["DFT, for one domain at 0 K, from structures that the learned potential PET-MAD proposed. Each functional has its own relaxations. Against measurements, the static permittivity of stress-free cells in r²SCAN+rVV10 had errors of −31 to +145% (8 values) in HfO2 and its alloys and −11 to +27% (6 values) in ZrO2 and its alloys."], "members": [{"member": "Hf0.5Zr0.5O2", "note": "In every method the tetragonal cell has distorted with the cell's own period, and only 57 to 69% of the Hf and Zr that could have eight bonds keep them. That can halve its permittivity.", "r²SCAN+rVV10": 33.9, "r²SCAN": 37.2, "PBEsol": 35.7, "LDA": 32.9}, {"member": "HfO2", "note": "In every method the tetragonal cell has distorted with the cell's own period, and only 38 to 46% of the Hf and Zr that could have eight bonds keep them. That can halve its permittivity.", "r²SCAN+rVV10": 27.3, "r²SCAN": 28.3, "PBEsol": 28.0, "LDA": 26.4}, {"member": "ZrO2", "note": "In r²SCAN the tetragonal cell has distorted with the cell's own period, and only 57% of the Hf and Zr that could have eight bonds keep them. That can halve its permittivity. The other methods are in a less distorted form.", "r²SCAN+rVV10": 32.4, "r²SCAN": 32.1, "PBEsol": 33.6, "LDA": 30.7}], "agreement": {"margin": 0.3, "all methods": {"on_each_member's_sign": {"agree": 3, "disagree": 0}, "on_each_pair's_order": {"agree": 3, "disagree": 0}}, "r²SCAN against r²SCAN+rVV10": {"on_each_member's_sign": {"agree": 3, "disagree": 0}, "on_each_pair's_order": {"agree": 3, "disagree": 0}, "mean_difference": 1.33, "mean_absolute_difference_as_percent_of_the_mean_size": 4.9, "mean_absolute_difference_in_changes_between_members_as_percent_of_their_mean_size": 54.5}, "PBEsol against r²SCAN+rVV10": {"on_each_member's_sign": {"agree": 3, "disagree": 0}, "on_each_pair's_order": {"agree": 3, "disagree": 0}, "mean_difference": 1.23, "mean_absolute_difference_as_percent_of_the_mean_size": 4.0, "mean_absolute_difference_in_changes_between_members_as_percent_of_their_mean_size": 16.7}, "LDA against r²SCAN+rVV10": {"on_each_member's_sign": {"agree": 3, "disagree": 0}, "on_each_pair's_order": {"agree": 3, "disagree": 0}, "mean_difference": -1.2, "mean_absolute_difference_as_percent_of_the_mean_size": 3.8, "mean_absolute_difference_in_changes_between_members_as_percent_of_their_mean_size": 12.1}}}]}